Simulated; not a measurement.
{"formula": "CsCuZrS3", "space_group": "Cmcm", "property": "each d shell's own U and V, and the gap and moments with them", "method": {"name": "linear response for U and V, starting from the crystal as relaxed in r²SCAN", "program": "dft", "settings": {"element": "Zr"}, "run_in": "PBEsol+U+V", "as_run": ["The DFT code calculated U and V by linear response in PBEsol, without spin and with no atom moved, and repeated that until they were self-consistent."], "by_quantity": ["band gap: PBEsol with its own U and V"], "in_general": "U, the repulsion within a d shell, and V, that with the ligands' p shells, come from their occupations' response to shifted levels, self-consistently in PBEsol, on the ground state's structure and magnetic order. A U belongs to its functional and orbitals, here the 2+ ions'. Gaps missed measured ones by 0.7 eV on average. A 3d oxide's valence top can be falsely O p, as in LiCoO₂. The DFT code calculates the states, their responses and each U and V. Our own scripts take means, gaps and orbitals' shares from its outputs, and the middle of any V that it gives only as a range.", "caveats": ["U and V are calculated, but the orbitals on which they act were chosen here partly for giving gaps nearer to some measured ones, perhaps including this crystal's."]}, "notes": ["The DFT code calculated U and V by linear response in PBEsol, without spin and with no atom moved, and repeated that until they were self-consistent.", "The d shell is full on Cu, which gets no U, since a full shell barely responds."], "values": {"mean_U_by_linear_response_in_eV": 3.09, "mean_V_to_the_ligands_by_linear_response_in_eV": 0.43, "band_gap_by_PBEsol+U+V_in_eV": 1.14, "largest_moment_of_an_atom_by_PBEsol+U+V_in_μB": 0, "d_share_of_the_valence-band_top_by_PBEsol+U+V_in_%": 38}, "structure": {"cell": {"a": 3.786, "b": 15.514, "c": 9.86}, "sites": [["Cs", "4c", 0, 0.258, 0.25], ["Cu", "4c", 0, 0.5338, 0.25], ["Zr", "4a", 0, 0, 0], ["S", "4c", 0, 0.9459, 0.25], ["S", "8f", 0, 0.3901, 0.5521]], "relaxed_in": "r²SCAN", "starting_structure": "a calculated one from the Alexandria database"}, "notes_on_the_results": {"notes": ["U: Zr 3.09 eV. V: Zr–S 0.43 eV at 2.60 Å.", "Raising the d levels of one Zr atom drives electrons out of its shell at 0.535 per eV with the potential held, and at 0.211 once the other electrons have responded. U is roughly the difference of those two rates' reciprocals.", "Occupations of the natural d orbitals, out of 1: Zr, 2.27 electrons, 0.33, 0.31, 0.20, 0.16, 0.13 of each spin.", "Band gap: U and V give 1.14 eV, the same U alone gives 1.05 eV, and plain PBEsol gives 0.60 eV.", "Within 0.3 eV of the k-mesh's band edges, the valence band is 61% S p and 38% Cu d, and the conduction band 78% Zr d and 6% S p. Here d is counted on the 2+ ions' orbitals."]}, "run_times": {"this_calculation": ["PBEsol+U+V self-consistent Hubbard parameters by DFPT with ground states and bands (12 atoms, 10 k-points, 10-point q-mesh): 4.0 min on 16 vCPUs (Intel Xeon)."]}}